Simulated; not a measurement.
{"formula": "Mg2SeS", "space_group": "P3m1", "property": "point defect", "of": {"defect": "Mn on Mg's site", "site": ["Mg", "1b", "1/3", "2/3", 0.4769]}, "method": {"name": "HSE06 supercell at one k-point, with the atoms held where r²SCAN left them after a search in PBEsol, and corrected for its size", "program": "VASP 6.6.1, with our DFT code for the band gap and the permittivities, and pydefect 0.10.1 for the correction", "known_error": "Twelve levels of V to Ni in five semiconductors, none an oxide or halide, lay 0.2 eV too near the valence band on average and up to 0.75."}, "notes": ["Where Mn has a partly filled d or f shell, its levels are less sure, since its structures and spins come from semilocal functionals, and a hybrid too can misplace such a shell.", "Only the nearest neighbours are listed, so longer bonds may be left out.", "The remaining notes are on the crystal's structure and ground state.", "The gap in r²SCAN is typically 20 to 30% too narrow, by our tests."], "caution": "Some of these results are doubtful; see the notes after them.", "structure": {"cell": {"a": 4.123, "c": 6.64}, "sites": [["Mg", "1a", 0, 0, 0], ["Mg", "1b", "1/3", "2/3", 0.4769], ["Se", "1a", 0, 0, 0.6111], ["S", "1b", "1/3", "2/3", 0.1073]], "relaxed_in": "r²SCAN", "starting_structure": "a calculated one from the Open Quantum Materials Database"}, "values": {"host_band_gap_eV": 3.86, "stable_charges": [1, 0], "transition_levels": [{"charges": "+1/0", "above_valence_band_eV": 0.17, "below_conduction_band_eV": 3.69}]}, "ground_state": {"method": "r²SCAN", "program": "our DFT code", "energy_above_hull_meV_per_atom": 21, "magnetic_order": "none"}, "notes_on_the_results": {"notes": ["Charges from +3 to −3 were calculated, in a supercell of 48 atoms whose images lie 10.6 Å apart. There, at one mean-value k-point, away from Γ, VASP relaxed 42 defect structures with PBEsol, and then, with r²SCAN, the best at each charge that the defect held. A relaxation stops, often at its first step in the second functional, once it is predicted to gain under 4 meV more in the first or 8 meV in the second, and that gain is counted. One that runs out of steps may have up to 50 meV left. The size correction (after Kumagai and Oba) uses a static permittivity of 6.4 to 7.0 by axis. Of two sites it is on the one that is lowest at a charge of +3, by 0.69 eV in PBEsol. Its other charges were started only there, and on another site its levels may differ.", "VASP then ran HSE06 on three of the defect's structures and on the perfect cell, with the atoms held. Those are the states that were stable in r²SCAN or might become so, with any other spin that lay lowest in PBEsol but that neither of the two could hold, and the hybrid hasn't tested any other charge. The valence-band top is the perfect cell's highest level, moved by r²SCAN's step from its k-point to the true top, and the gap of 3.9 eV is HSE06's by our DFT code.", "As the Fermi level rises through the gap, the defect's charge goes from +1 to 0. (+1/0) lies 0.17 eV above the valence-band top and 3.69 eV below the conduction-band bottom. No negative state was found to be stable in the gap.", "Counting from the valence-band top, the study from r²SCAN's energies, in the same gap, has (+1/0) at 0.52 eV.", "At a charge of +1, with four unpaired electrons and 91% of the atoms' spin on one Mn, it has 1 S at 2.37 Å and 3 Se at 2.45 to 2.48 Å, where Mg had 1 S at 2.45 Å and 3 Se at 2.54 Å. At a charge of 0, with five unpaired electrons and 98% of the atoms' spin on one Mn, it has 1 S at 2.42 Å and 3 Se at 2.55 Å, where Mg had 1 S at 2.45 Å and 3 Se at 2.54 Å.", "HSE06 often makes so wide a gap too narrow, by a few tenths of an eV or, in the widest, by over 2 eV, so levels may lie further from one edge or both than is given, and one just inside the true gap may be missed."]}, "run_times": {"this_property": ["Our DFT code, r²SCAN single point (4 atoms, 144 k-points): 3 s on 4 vCPUs (AMD EPYC).", "Our DFT code, HSE06 single point with band energies (4 atoms, 75 k-points, bands at 1 k-point): 10 s on 16 vCPUs (AMD EPYC).", "Our DFT code, r²SCAN single point with band energies (4 atoms, 240 k-points, bands at 4 k-points): 6 s on 4 vCPUs (AMD EPYC).", "Our DFT code, r²SCAN DFPT Γ-point phonons, permittivity and Born charges with their ground state (4 atoms, 144 k-points, further k-points of its own for the field's response): 18 s on 4 vCPUs (AMD EPYC).", "pydefect, finite-size charge corrections, 46 runs: 2 to 4 s each on 4 vCPUs (AMD EPYC), summing to 1.8 min.", "Its runs, timed or not, include those on the perfect crystal, and the semilocal search for the defect's structures."]}}